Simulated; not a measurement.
{"formula": "ScRuB4", "space_group": "Pbam", "property": "Bader charges", "method": {"name": "r²SCAN, with Bader's analysis of the density", "program": "our DFT code", "known_error": "In our tests on over 100 crystals, our DFT code's and VASP's mean charges of an element differed by 0.01 e in the median, and by about 0.3 e at most, in perchlorates, where our DFT code's match a calculation with all the electrons."}, "notes": ["Sites are numbered by element in the order of the structure's list, and are given only where an element's atoms differ by 0.05 e or more.", "A Bader charge is not an oxidation state: in a salt it's usually smaller, and in an alloy it also counts how the atoms share the space.", "Our own script averages the atoms' charges, and gives any maximum of the density on a bond between two like atoms of a non-metal or metalloid to those atoms.", "Electrons between the atoms, as in an electride, count as an atom's unless the density has a maximum there."], "structure": {"cell": {"a": 5.834, "b": 11.251, "c": 3.439}, "sites": [["Sc", "4g", 0.1297, 0.1497, 0], ["Ru", "4g", 0.1424, 0.4064, 0], ["B", "4h", 0.0214, 0.6946, 0.5], ["B", "4h", 0.1146, 0.5489, 0.5], ["B", "4h", 0.1333, 0.9711, 0.5], ["B", "4h", 0.2048, 0.8136, 0.5]], "relaxed_in": "r²SCAN", "starting_structure": "a calculated one from the Open Quantum Materials Database"}, "values": {"mean_charges_e": {"Sc": 1.72, "Ru": 0.01, "B": -0.43}, "charges_of_unlike_sites_e": {"B1": -0.45, "B2": -0.47, "B3": -0.4, "B4": -0.41}, "mean_basin_volumes_Å3": {"Sc": 9.5, "Ru": 13.8, "B": 8.3}}, "ground_state": {"method": "r²SCAN", "program": "our DFT code", "energy_above_hull_meV_per_atom": 25, "magnetic_order": "none"}, "run_times": {"this_property": ["Our DFT code, r²SCAN single point with Bader charges (24 atoms, 360 k-points): 31 s on 16 vCPUs (Intel Xeon)."]}}